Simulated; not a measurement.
{"material": "amorphous As₁₇Ge₁₄Se₅₇Te₁₂", "nominal_atomic_percent": {"As": 17.0, "Ge": 14.0, "Se": 57.0, "Te": 12.0}, "how_its_cells_were_made": "A learned potential (a NEP) cooled 6 melts of about 100 atoms (starting temperature 1200 K) at 0.7 K/ps, under 0.3 GPa, and another, PET-MAD, annealed them. VASP, in r²SCAN+rVV10 without spin, then relaxed each glass's atoms and volume at 0 K. The melts were cooled under a load, which was chosen to bring six trial glasses near their measured densities. So fast a quench leaves more disorder than a real glass has, and the composition may really crystallise or unmix.", "cell": "Number 4 of 6. One cell's values scatter about the glass's.", "atoms_in_the_cell": {"As": 18, "Ge": 14, "Se": 58, "Te": 12}, "structure": {"method": "A learned potential's quench, last relaxed in r²SCAN+rVV10 by our DFT code.", "cubic_cell_side_angstrom": 14.567, "positions_angstrom": {"As": [[3.06, 8.26, 4.0], [7.25, 7.06, 10.48], [1.07, 9.61, 9.45], [10.7, 1.63, 9.31], [4.28, 13.22, 10.35], [1.07, 14.42, 4.22], [11.89, 0.55, 7.42], [10.93, 5.3, 13.75], [10.1, 12.71, 5.11], [10.7, 5.56, 5.29], [6.77, 5.03, 13.81], [14.36, 7.27, 13.3], [1.39, 5.85, 9.24], [5.24, 7.76, 9.17], [6.01, 0.37, 12.72], [9.09, 1.98, 13.29], [1.36, 4.02, 14.52], [14.4, 11.04, 12.21]], "Ge": [[13.38, 1.5, 1.58], [2.31, 1.12, 6.92], [6.23, 11.32, 8.1], [12.17, 13.5, 3.98], [14.04, 6.36, 6.37], [1.85, 0.48, 0.16], [7.51, 4.62, 4.02], [4.44, 5.0, 11.08], [9.51, 12.3, 1.8], [9.99, 8.55, 13.3], [9.73, 11.67, 12.76], [8.83, 8.91, 7.61], [0.96, 7.56, 1.73], [0.22, 13.27, 9.18]], "Se": [[14.14, 12.66, 4.99], [12.99, 5.32, 4.51], [12.72, 6.68, 8.36], [8.69, 13.19, 14.33], [4.82, 10.12, 9.58], [8.54, 11.02, 8.63], [13.39, 9.98, 10.28], [9.59, 4.05, 12.15], [12.27, 1.29, 3.68], [9.17, 7.04, 9.0], [2.59, 3.92, 10.03], [14.27, 4.88, 12.99], [7.46, 3.36, 0.7], [1.52, 0.72, 9.13], [10.73, 3.67, 8.05], [2.01, 10.13, 11.63], [7.74, 1.36, 11.4], [6.55, 6.7, 3.21], [6.01, 12.62, 11.93], [2.07, 7.49, 14.22], [11.43, 10.37, 13.84], [12.57, 13.0, 8.35], [10.16, 7.75, 4.41], [2.31, 8.7, 6.26], [3.22, 1.41, 1.92], [5.7, 13.6, 8.36], [11.88, 12.24, 1.97], [4.22, 2.58, 7.2], [4.28, 0.93, 11.12], [5.93, 10.73, 5.81], [4.1, 7.3, 11.39], [0.41, 3.22, 2.06], [9.7, 14.22, 6.93], [10.82, 9.03, 6.24], [0.01, 8.69, 6.02], [10.55, 12.94, 11.01], [0.05, 13.33, 11.54], [2.87, 13.72, 5.72], [1.89, 6.19, 3.44], [8.94, 10.03, 2.16], [1.38, 5.1, 6.93], [6.46, 4.85, 9.79], [3.09, 13.39, 13.59], [11.34, 7.01, 12.06], [13.31, 7.43, 0.96], [7.34, 4.99, 6.35], [1.55, 11.6, 8.17], [0.54, 1.85, 5.56], [13.7, 5.06, 9.74], [8.66, 13.76, 3.47], [4.69, 3.84, 13.12], [11.92, 2.43, 0.05], [1.33, 2.09, 13.08], [6.11, 2.77, 3.42], [8.31, 9.82, 12.2], [1.38, 9.59, 2.89], [14.41, 14.02, 0.92], [9.81, 4.43, 3.34]], "Te": [[5.86, 1.44, 5.61], [12.76, 1.86, 10.87], [5.03, 14.15, 1.93], [2.36, 11.36, 0.33], [6.64, 8.34, 6.3], [11.44, 0.38, 12.8], [5.32, 8.94, 0.25], [3.44, 12.15, 2.83], [8.51, 2.73, 6.87], [5.17, 6.14, 1.14], [9.24, 6.9, 0.55], [6.36, 10.3, 2.31]]}}, "density": {"method": "The volume that VASP's r²SCAN+rVV10 gave after the learned potential's quench.", "known_error": "It was about 4% under the measured density in 32 chalcogenide glasses and films.", "g_per_cm3": 4.55}, "thermal_conductivity": {"method": "Calculated by the harmonic theory of Allen and Feldman, in r²SCAN+rVV10 without spin, by our plane-wave PAW DFT code. That relaxed the cell's atoms again at its volume, to 0.003 eV/Å, and found its force constants by perturbation theory, at 300 eV and Γ. They were interpolated to 4×4×4 wavevectors, with the long-ranged forces of the Born charges. A mode's diffusivity sums its couplings to the others by the heat flux, and we gave that sum's delta function a Gaussian's standard deviation of 0.36 meV, which is four spacings of the lower half of the modes. The modes have Bose–Einstein statistics, and the structure is frozen at every temperature. Anharmonicity, the long free paths of sound waves, any electrons' heat and a film's interfaces are left out.", "known_error": "It usually reads low, and it failed its check on changes. For about 35 chalcogenide glasses and films at room temperature, it gave a median of about 0.75 of the measured value, and 0.6 to 1.15 for eight in ten. Most bulk selenides read about 0.7, as did Ge₂Sb₂Te₅, the best-measured film, while one laboratory's films and two Te-rich glasses mostly read high. It followed the changes among bulk Ge–Ga–Se glasses, but among like tellurides it did worse than assuming none. Other temperatures are unchecked, and many such glasses soften or crystallise below 600 K.", "at_300_k_w_per_m_k": 0.132, "along_x_y_and_z_at_300_k_w_per_m_k": [0.131, 0.13, 0.137], "by_temperature_w_per_m_k": {"100 K": 0.121, "150 K": 0.127, "200 K": 0.13, "250 K": 0.132, "300 K": 0.132, "400 K": 0.133, "500 K": 0.134, "600 K": 0.134}}, "dielectric_response": {"method": "Perturbation theory in r²SCAN+rVV10 by our DFT code, on one shifted k-point, with the ions' part from the harmonic modes at Γ. One soft mode can dominate that part in a cell.", "known_error": "These weren't checked against measurements, and defect levels in a quenched cell's gap can inflate them. In 99 chalcogenide cells the electronic constant was a median 6% above that of a method in VASP, and the static one 9%.", "electronic_dielectric_constant": 8.3, "static_dielectric_constant": 14.5, "mean_born_charges_e": {"As": 1.7, "Ge": 2.49, "Se": -1.22, "Te": 0.43}}, "run_times": ["r²SCAN+rVV10 relaxation, perturbation theory with a field and Allen–Feldman sums in our DFT code (102 atoms): 1,228 s on 16 vCPUs (AMD EPYC)."]}